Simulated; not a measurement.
{"formula": "BaRh2GeAs", "space_group": "I4mm", "property": "relaxed structure and formation energy", "method": {"name": "r²SCAN", "program": "dft", "known_error": "On compounds other than oxides and halides in our tests, it missed measured formation enthalpies by 0.06 eV per atom and volumes by 1.6% on average. Its competing phases and elements may have used one too. Put on one zero, their energies agreed within 0.13 meV per atom in nine of ten, but about one magnetic run in fifty ended in another state."}, "notes": ["A learned potential took the relaxation's first steps, and DFT finished it. No distortion of lower symmetry was looked for, except any that an order of spins or orbitals brings, so the crystal may be unstable against one.", "The hull is built from a list of measured and predicted phases of these elements, in the same method. Most of those were relaxed by a learned potential and then loosely by DFT, which in a few left the potential's cell as it was.", "In our tests the cohesive energies of 22 transition metals missed by 0.4 eV per atom on average, and a compound carries its elements' errors in proportion.", "The states at the Fermi level are averaged over about 0.1 eV.", "Our list of phases has no other structure of this formula, so none was compared."], "values": {"formation_energy_eV_per_atom": -0.894, "energy_above_hull_meV_per_atom": 0, "cohesive_energy_eV_per_atom": 4.83, "band_gap_eV": 0.0, "states_at_fermi_level_per_eV_per_atom": 0.44, "unenhanced_sommerfeld_coefficient_mJ_per_K2_per_mol_of_atoms": 1.03, "density_g_per_cm3": 7.53, "volume_Å3_per_atom": 21.63, "magnetic_order": "none", "dimensions_of_bonding": 3, "is_polar": true, "nearest_neighbours_Å": {"Rh–As": 2.43, "Rh–Ge": 2.44, "Ba–As": 3.45}, "neighbours": {"Ba": "4 As at 3.45 Å and 4 Ge at 3.49 Å", "Rh": "2 As at 2.43 Å, 2 Ge at 2.44 Å and 4 Rh at 2.89 Å", "Ge": "4 Rh at 2.44 Å and 4 Ba at 3.49 Å", "As": "4 Rh at 2.43 Å and 4 Ba at 3.45 Å"}, "shortest_distances_of_other_pairs_Å": {"Ba–Rh": 3.78}, "lowest_mixture_of_other_formulas": [{"formula": "BaRh2As2", "space_group": "I4/mmm", "share_of_atoms": 0.5, "formation_energy_eV_per_atom": -0.937, "structure_is_from": "the Materials Project"}, {"formula": "BaRh2Ge2", "space_group": "I4/mmm", "share_of_atoms": 0.5, "formation_energy_eV_per_atom": -0.824, "structure_is_from": "the Materials Project"}], "energy_above_that_mixture_meV_per_atom": -13}, "structure": {"cell": {"a": 4.093, "c": 12.914}, "sites": [["Ba", "2a", 0, 0, 0], ["Rh", "4b", 0, 0.5, 0.2463], ["Ge", "2a", 0, 0, 0.3491], ["As", "2a", 0, 0, 0.6451]], "relaxed_in": "r²SCAN", "before_relaxation": {"source": "a calculated one from the Open Quantum Materials Database", "space_group": "I4mm", "cell": {"a": 4.144, "c": 12.767}, "sites": [["Ba", "2a", 0, 0, 0], ["Rh", "4b", 0, 0.5, 0.2454], ["Ge", "2a", 0, 0, 0.3505], ["As", "2a", 0, 0, 0.6417]]}}, "notes_on_the_results": {"notes": ["Through its 4 As, Ba shares edges with 4 Ba, and corners with 4 Ba (Ba–As–Ba 114°). That count leaves out Rh and Ge.", "The formation energy is relative to bcc Ba, fcc Rh, diamond Ge and black As (not its usual form).", "The relaxed crystal is itself among the listed phases, one from our own calculations.", "No lower state came from starting with parallel spins."]}, "run_times": {"relaxation_and_ground_state": ["The learned potential PET-MAD, first guess at the structure, which DFT may not use (5 atoms): 12 s on 4 vCPUs (AMD EPYC).", "r²SCAN single point, 5 runs (5 atoms): from 10 s (288 k-points, light settings) to 22 s (800 k-points) on 4 vCPUs (AMD EPYC), summing to 71 s.", "r²SCAN relaxation (5 atoms, 400 k-points, 5 steps): 24 s on 4 vCPUs (AMD EPYC).", "r²SCAN single point with band energies (5 atoms, 400 k-points, bands at 184 k-points): 41 s on 4 vCPUs (AMD EPYC).", "Together these used 9.9 vCPU-minutes."]}}